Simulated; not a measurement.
{"formula": "NbVNi3", "space_group": "Cmcm", "property": "a calculation that gave no result", "of": {"calculation": "the spins' linear response", "settings": {"transition": "Néel", "functional": "r2SCAN"}}, "method": {"name": "the spins' linear response, for the crystal as relaxed in r²SCAN", "program": "dft"}, "caution": "The crystal's structure or ground state is in some doubt; see the notes after the results.", "structure": {"cell": {"a": 3.698, "b": 13.751, "c": 4.907}, "sites": [["Nb", "4c", 0, 0.2165, 0.25], ["V", "4c", 0, 0.0071, 0.25], ["Ni", "4c", 0, 0.836, 0.25], ["Ni", "8f", 0, 0.4077, 0.5002]], "relaxed_in": "r²SCAN", "starting_structure": "a calculated one from the Alexandria database"}, "ground_state": {"method": "r²SCAN", "program": "dft", "energy_above_hull_meV_per_atom": 88, "magnetic_order": "antiferromagnetic", "kind_of_order_is_decided_in_this_method": false}, "notes_on_the_results": {"notes": ["The calculation in r²SCAN gave no ordering temperature. In this calculation the moments die, so there is nothing to couple.", "The remaining notes are on the crystal's structure and ground state.", "The magnetic order is undecided, since the lowest states are too close to rank with confidence. DFT often gives a metal weak moments that the real one lacks, so this one's may not be real."]}, "run_times": {"this_calculation": ["r²SCAN single point (10 atoms, 144 k-points, spin-polarised, light settings): 34 s on 4 vCPUs (Intel Xeon)."]}}